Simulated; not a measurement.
{"material": "amorphous In₉₂Si₈ oxide", "nominal_atomic_percent": {"In": 36.22, "O": 60.63, "Si": 3.15}, "how_its_cells_were_made": "The learned potential PET-MAD-S 1.6 cooled 6 melts of about 100 atoms (starting temperature 3300 to 3600 K) at 73 to 79 K/ps, with its pressure corrected to DFT's, to 45% of their starting temperature, and then to 300 K in a few ps. VASP, in r²SCAN+rVV10 without spin, then relaxed each glass's atoms and volume at 0 K. Springs kept the hot anions from pairing. So fast a quench leaves more disorder than a real glass has, and the composition may really crystallise or unmix.", "cell": "Number 1 of 6. One cell's values scatter about the glass's.", "atoms_in_the_cell": {"In": 36, "O": 60, "Si": 3}, "structure": {"method": "A learned potential's quench, last relaxed in r²SCAN+rVV10 by our DFT code.", "cubic_cell_side_angstrom": 10.934, "positions_angstrom": {"In": [[9.22, 10.78, 5.31], [6.86, 8.68, 6.15], [9.57, 1.51, 2.09], [4.3, 1.4, 0.33], [0.77, 1.11, 9.53], [3.15, 5.55, 3.5], [4.11, 8.49, 4.59], [4.42, 5.1, 0.3], [0.74, 8.25, 4.05], [0.16, 6.61, 1.27], [4.06, 8.76, 1.25], [7.38, 0.1, 8.06], [7.02, 5.93, 4.37], [4.09, 10.48, 8.66], [10.04, 2.67, 7.28], [1.44, 2.97, 1.35], [9.81, 7.77, 6.88], [5.84, 3.16, 8.3], [7.82, 2.76, 5.1], [4.8, 5.21, 6.27], [6.3, 0.02, 3.53], [4.46, 1.21, 5.89], [8.23, 4.91, 1.45], [1.53, 5.94, 6.48], [0.49, 5.16, 9.31], [8.25, 8.62, 2.42], [5.7, 3.27, 2.79], [1.48, 8.3, 9.54], [10.71, 4.91, 4.0], [1.09, 2.33, 4.95], [5.13, 7.56, 8.98], [0.21, 9.9, 1.13], [7.94, 5.43, 7.84], [1.31, 10.27, 6.59], [2.79, 3.08, 8.6], [6.97, 10.41, 0.42]], "O": [[10.82, 6.54, 5.32], [9.9, 4.66, 8.01], [7.99, 6.62, 2.72], [0.27, 2.51, 3.0], [2.79, 1.21, 4.39], [5.85, 1.9, 4.5], [8.09, 6.75, 6.12], [4.01, 7.38, 2.83], [0.01, 0.87, 5.86], [5.66, 7.21, 5.37], [6.25, 9.41, 2.1], [5.86, 1.42, 1.72], [6.19, 4.53, 1.19], [3.27, 6.39, 5.53], [0.21, 1.0, 0.62], [3.85, 10.19, 2.95], [1.3, 6.45, 3.04], [1.23, 3.35, 10.28], [10.29, 4.8, 1.99], [3.35, 8.51, 8.57], [7.42, 1.0, 9.99], [8.38, 1.14, 3.78], [4.92, 10.31, 10.71], [9.24, 6.19, 0.0], [2.3, 5.05, 8.17], [1.44, 6.38, 10.65], [4.19, 3.25, 6.93], [5.06, 4.77, 4.15], [6.86, 4.12, 6.49], [10.38, 8.31, 2.36], [5.58, 1.11, 7.87], [5.74, 5.72, 8.21], [8.32, 1.45, 6.7], [8.52, 9.65, 7.07], [9.68, 1.88, 9.23], [7.73, 8.44, 0.02], [4.65, 7.09, 10.91], [4.49, 3.35, 10.0], [5.37, 10.13, 5.31], [9.87, 3.46, 5.32], [1.69, 4.3, 4.84], [0.54, 7.15, 7.98], [3.23, 4.19, 1.8], [1.1, 2.29, 7.69], [8.89, 10.52, 1.47], [3.09, 0.26, 7.02], [1.16, 10.44, 3.04], [10.6, 9.21, 5.58], [10.35, 8.49, 10.47], [7.66, 4.06, 3.47], [6.01, 9.26, 8.13], [8.58, 7.31, 8.69], [8.65, 2.82, 0.68], [7.61, 3.57, 9.29], [7.85, 9.44, 4.35], [0.81, 10.16, 8.61], [2.08, 9.12, 0.49], [2.25, 8.91, 5.29], [2.97, 1.14, 9.67], [2.76, 1.33, 1.76]], "Si": [[8.96, 7.67, 10.24], [8.39, 2.36, 10.08], [2.6, 0.28, 3.03]]}}, "density": {"method": "The volume that VASP's r²SCAN+rVV10 gave after the learned potential's quench.", "known_error": "It was 4% from the measured density (root mean square) in 45 oxide glasses and dense films.", "g_per_cm3": 6.58}, "thermal_conductivity": {"method": "Calculated by the harmonic theory of Allen and Feldman, in r²SCAN+rVV10 without spin, by our plane-wave PAW DFT code. That relaxed the cell's atoms again at its volume, to 0.003 eV/Å, and found its force constants by perturbation theory, at 500 eV and Γ. They were interpolated to 4×4×4 wavevectors, with the long-ranged forces of the Born charges. A mode's diffusivity sums its couplings to the others by the heat flux, and we gave that sum's delta function a Gaussian's standard deviation of 1 meV, which is four spacings of the lower half of the modes. The modes have Bose–Einstein statistics, and the structure is frozen at every temperature. Anharmonicity, the long free paths of sound waves, any electrons' heat and a film's interfaces are left out.", "known_error": "It usually reads low, and it failed its check on films. For about 55 bulk oxide glasses at room temperature, it gave a median 0.8 of the measured value, and 0.65 to 1.1 for eight in ten. About a quarter of those were measured as diffusivities, which we multiplied by our own heat capacities. For 19 oxide and nitride films the median was 0.8 too, but that range was 0.5 to 1.6, and it predicted the changes between one laboratory's films no better than assuming none. In–Zn and In–Ga–Zn oxides read 0.45 to 0.75, and no oxide of Hf or Zr could be checked. Other temperatures are nearly unchecked, and the cold values can be much lower still, as Si₃N₄'s was at 100 K.", "at_300_k_w_per_m_k": 0.731, "along_x_y_and_z_at_300_k_w_per_m_k": [0.726, 0.722, 0.743], "by_temperature_w_per_m_k": {"100 K": 0.422, "150 K": 0.548, "200 K": 0.633, "250 K": 0.691, "300 K": 0.731, "400 K": 0.778, "500 K": 0.804, "600 K": 0.819}}, "dielectric_response": {"method": "Perturbation theory in r²SCAN+rVV10 by our DFT code, on a shifted 2×2×2 mesh, with the ions' part from the harmonic modes at Γ. One soft mode can dominate that part in a cell.", "known_error": "These weren't themselves checked against measurements. In 356 oxide cells both constants were a median 2% above those of a method in VASP, whose static constant erred by about 25% against measured oxides. That one was 1.6 to 1.8 times too high for five of nine films with much La or Zr, and only 0.4 to 0.6 of the four highest measured constants, those of Nb₂O₅, SrTa₂O₆, LaLuO₃ and a bismuth borate.", "electronic_dielectric_constant": 4.31, "static_dielectric_constant": 13.7, "mean_born_charges_e": {"In": 3.26, "O": -2.12, "Si": 3.33}}, "run_times": ["r²SCAN+rVV10 relaxation, perturbation theory with a field and Allen–Feldman sums in our DFT code (99 atoms): 588 s on 16 vCPUs (AMD EPYC)."]}